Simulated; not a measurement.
{"formula": "Cu2CdSiSe2S2", "space_group": "Fmm2", "property": "Seebeck coefficient against doping and temperature", "of": {"carriers": "holes"}, "method": {"name": "Boltzmann equation at a constant relaxation time, on r²SCAN's bands with spin–orbit coupling", "program": "The DFT code and BoltzTraP2 26.3.1", "known_error": "In our only tests with gaps over 1 eV in r²SCAN, on three oxides and TiCoSb, whose gaps reach 2.2 eV, it fell short of all 14 measured coefficients, typically by a third."}, "notes": ["BoltzTraP2 interpolated the bands from 364 k-points that symmetry leaves distinct, and misses further points near the edges by about 1 meV.", "Each mass is that of one parabolic band with as many holes and the same conductivity or Seebeck coefficient.", "The values without an axis are for grains of all orientations side by side.", "While one sign of carrier conducts, the coefficient depends on how the relaxation time changes with energy, and not on its length. The second set of values has scattering in proportion to the density of states, which in doped crystals missed measurements by more, nearly always falling short, and sometimes had the wrong sign.", "Doping only moves the Fermi level in the static crystal's bands, which is crude at 10²¹ per cm³. Phonon drag and polarons are left out, and whether the crystal can be so doped or so heated isn't calculated.", "The remaining notes are on the crystal's structure and ground state.", "r²SCAN puts Cu's and Ag's filled d levels too high, so such a compound's gap is typically 0.6 to 1.1 eV too narrow, and can close."], "caution": "Some of these results are doubtful; see the notes after them.", "structure": {"cell": {"a": 7.89, "b": 7.926, "c": 10.578}, "sites": [["Cu", "8b", 0.25, 0.25, 0], ["Cd", "4a", 0, 0, 0.2286], ["Si", "4a", 0, 0, 0.7305], ["Se", "8c", 0, 0.2241, 0.8669], ["S", "8d", 0.2169, 0, 0.6061]], "relaxed_in": "r²SCAN", "starting_structure": "a calculated one from the Open Quantum Materials Database"}, "values": {"net_doping_per_cm3": [1e+18, 1e+19, 1e+20, 1e+21], "seebeck_coefficient_microvolt_per_K": {"300 K": [607, 412, 235, 116], "600 K": [752, 554, 359, 184], "900 K": [736, 609, 413, 222]}, "seebeck_coefficient_with_scattering_by_density_of_states_microvolt_per_K": {"300 K": [476, 283, 123, 29], "600 K": [624, 428, 238, 94], "900 K": [-437, 464, 317, 147]}, "seebeck_coefficient_by_axis_microvolt_per_K": {"a": {"300 K": [625, 428, 248, 134], "600 K": [766, 568, 373, 192], "900 K": [751, 612, 415, 220]}, "b": {"300 K": [593, 398, 224, 107], "600 K": [746, 548, 355, 187], "900 K": [735, 616, 420, 233]}, "c": {"300 K": [602, 407, 230, 100], "600 K": [736, 538, 344, 169], "900 K": [710, 597, 401, 212]}}, "conductivity_over_relaxation_time_1e18_per_ohm_m_s": {"300 K": [0.027, 0.27, 2.6, 23], "600 K": [0.022, 0.22, 2.2, 20], "900 K": [0.019, 0.18, 1.8, 17]}, "conductivity_over_relaxation_time_by_axis_1e18_per_ohm_m_s": {"a": {"300 K": [0.029, 0.29, 2.9, 29], "600 K": [0.027, 0.27, 2.7, 26], "900 K": [0.025, 0.24, 2.4, 23]}, "b": {"300 K": [0.027, 0.27, 2.5, 20], "600 K": [0.02, 0.2, 2.0, 17], "900 K": [0.018, 0.17, 1.7, 16]}, "c": {"300 K": [0.024, 0.24, 2.3, 19], "600 K": [0.018, 0.18, 1.8, 15], "900 K": [0.015, 0.14, 1.4, 13]}}, "undoped_seebeck_coefficient_microvolt_per_K": {"600 K": -640, "900 K": -422}, "undoped_seebeck_coefficient_with_scattering_by_density_of_states_microvolt_per_K": {"600 K": -889, "900 K": -570}, "undoped_seebeck_coefficient_by_axis_microvolt_per_K": {"a": {"600 K": -580, "900 K": -384}, "b": {"600 K": -672, "900 K": -434}, "c": {"600 K": -672, "900 K": -452}}, "undoped_conductivity_over_relaxation_time_1e18_per_ohm_m_s": {"600 K": 0.00017, "900 K": 0.012}, "undoped_conductivity_over_relaxation_time_by_axis_1e18_per_ohm_m_s": {"a": {"600 K": 0.00017, "900 K": 0.012}, "b": {"600 K": 0.00017, "900 K": 0.012}, "c": {"600 K": 0.00016, "900 K": 0.011}}, "undoped_carriers_of_each_sign_per_cm3": {"600 K": 1100000000000000.0, "900 K": 8.4e+16}, "fermi_level_below_the_valence_band_top_eV": {"300 K": [-0.1, -0.04, 0.03, 0.13], "600 K": [-0.29, -0.17, -0.05, 0.09], "900 K": [-0.51, -0.33, -0.15, 0.04]}, "conductivity_mass_in_electron_masses": {"300 K": [1.0, 1.1, 1.1, 1.2], "600 K": [1.3, 1.3, 1.3, 1.4], "900 K": [1.5, 1.5, 1.6, 1.7]}, "seebeck_mass_in_electron_masses": {"300 K": [2.4, 2.5, 2.8, 4.3], "600 K": [3.7, 3.7, 3.8, 4.2], "900 K": [3.8, 3.8, 3.8, 3.9]}, "highest_power_factor_over_relaxation_time_1e10_W_per_m_K2_s": {"300 K": 31, "600 K": 67, "900 K": 84}, "doping_at_that_power_factor_per_cm3": {"300 K": 1e+21, "600 K": 1e+21, "900 K": 1e+21}, "seebeck_coefficient_at_that_power_factor_microvolt_per_K": {"300 K": 116, "600 K": 184, "900 K": 222}, "gap_of_these_bands_eV": 1.09}, "ground_state": {"method": "r²SCAN", "program": "dft", "energy_above_hull_meV_per_atom": 15, "magnetic_order": "none"}, "notes_on_the_results": {"notes": ["The undoped crystal's own electrons and holes change the coefficient by 10 μV/K or more up to 10¹⁸ per cm³ at 900 K, and the second set's often at heavier doping and lower temperature too. Those values hang on the gap, and on giving electrons and holes the same relaxation time. r²SCAN usually makes a gap too narrow. HSE06 gives these bands a gap of 1.86 eV.", "The bands have a gap of 1.09 eV, against a gap of 1.10 eV without spin–orbit coupling.", "Within 0.3 eV of their top, the valence bands have maxima at Γ (one valley), at Γ (one valley, 0.02 eV lower), at the zone-boundary point k = (0, 1, 0) (one valley, 0.11 eV lower), at Γ (one valley, 0.13 eV lower) and further off at other points. Here k is in the reciprocal axes of the conventional cell. Valleys with a barrier of under 15 meV between them count as one.", "The undoped values hang on the gap, and the coefficient above all on the assumption that electrons and holes have the same relaxation time. At 600 and 900 K they hold only for a perfect crystal, since a real one's defects can outnumber so few carriers. At 600 K the coefficient can be tens of μV/K off, since the sums count no state over 18 kT from the Fermi level. At 300 K the gap is too wide for the sums to give them.", "The highest power factor is sought among the dopings of 10¹⁷ to 10²¹ per cm³ that give the coefficient the carriers' own sign, and leave the Fermi level within 0.5 eV of the gap. At 300, 600 and 900 K it is still rising at one of those limits."]}, "run_times": {"this_property": ["r²SCAN+SOC single point with band energies, 3 runs (8 atoms, 4×4×4 k-mesh): from 19 s (bands at 48 k-points) to 42 s (bands at 171 k-points) on 16 vCPUs (AMD EPYC), summing to 96 s.", "r²SCAN+SOC single point with band energies (8 atoms, 4×4×4 k-mesh, bands at 4 k-points): 26 s on 4 vCPUs (AMD EPYC).", "BoltzTraP2, band interpolation and Boltzmann transport (8 atoms, 14 bands, 364 irreducible k-points): 19 s on 4 vCPUs (Intel Xeon).", "BoltzTraP2, band interpolation and search for valleys (8 atoms, 14 bands, 364 irreducible k-points): 22 s on 4 vCPUs (Intel Xeon).", "Together these used 30 vCPU-minutes."]}}